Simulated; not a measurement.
{"formula": "Rb2NaInSb2", "space_group": "Ibam", "property": "relaxed structure and formation energy", "method": {"name": "r²SCAN+rVV10", "program": "dft"}, "notes": ["A learned potential took the relaxation's first steps, and DFT finished it. No distortion of lower symmetry was looked for, except any that an order of spins or orbitals brings, so the crystal may be unstable against one.", "The values with spin–orbit coupling rest on a further run, with no atom moved. All the others leave it out.", "The hull is built from a list of measured and predicted phases of these elements, in the same method. Most of those were relaxed by a learned potential and then loosely by DFT, which in a few left the potential's cell as it was.", "The formation energy is relative to bcc Rb, bcc Na, fcc In and rhombohedral Sb.", "Our list of phases has no other structure of this formula, so none was compared.", "Without spin–orbit coupling, a narrow gap in r²SCAN+rVV10 of a compound of Sb, Te, Hg or Tl can be too wide as well as too narrow.", "With spin–orbit coupling a gap in r²SCAN+rVV10 is usually too narrow, so it needn't be nearer the real one than the gap without."], "values": {"formation_energy_eV_per_atom": -0.613, "energy_above_hull_meV_per_atom": 0, "cohesive_energy_eV_per_atom": 2.45, "band_gap_eV": 1.03, "gap_is_direct": false, "least_direct_gap_eV": 1.05, "density_g_per_cm3": 4.24, "volume_Å3_per_atom": 36.01, "magnetic_order": "none", "formation_energy_with_spin_orbit_eV_per_atom": -0.615, "band_gap_with_spin_orbit_eV": 0.89, "least_direct_gap_with_spin_orbit_eV": 0.91, "dimensions_of_bonding": 3, "is_polar": false, "nearest_neighbours_Å": {"In–Sb": 2.92, "Na–Sb": 3.17, "Rb–Sb": 3.69}, "neighbours": {"Rb": "5 Sb at 3.69 to 3.91 Å, 2 Na at 3.76 Å, 2 In at 3.86 Å and 4 Rb (2 at 4.46 and 2 at 4.47 Å) [1 more Sb at 4.48 Å]", "Na": "4 Sb at 3.17 Å, 2 In at 3.61 Å, 2 Na at 3.62 Å and 4 Rb at 3.76 Å", "In": "4 Sb at 2.92 Å, 2 Na at 3.61 Å, 2 In at 3.62 Å and 4 Rb at 3.86 Å", "Sb": "2 In at 2.92 Å, 2 Na at 3.17 Å and 5 Rb at 3.69 to 3.91 Å [1 more Rb at 4.48 Å]"}, "lowest_mixture_of_other_formulas": [{"formula": "Rb7In2Sb5", "space_group": "P2_1/m", "share_of_atoms": 0.518, "formation_energy_eV_per_atom": -0.567, "structure_is_by_analogy": true}, {"formula": "RbInSb", "space_group": "C2/m", "share_of_atoms": 0.222, "formation_energy_eV_per_atom": -0.509, "structure_is_from": "OQMD"}, {"formula": "Na3Sb", "space_group": "P6_3/mmc", "share_of_atoms": 0.148, "formation_energy_eV_per_atom": -0.56, "structure_is_from": "the Materials Project"}, {"formula": "Na3InSb2", "space_group": "P2_1/c", "share_of_atoms": 0.111, "formation_energy_eV_per_atom": -0.513, "structure_is_from": "the Materials Project"}], "energy_above_that_mixture_meV_per_atom": -66}, "structure": {"cell": {"a": 7.223, "b": 16.509, "c": 7.247}, "sites": [["Rb", "8j", 0.2365, 0.171, 0], ["Na", "4a", 0, 0, 0.25], ["In", "4b", 0.5, 0, 0.25], ["Sb", "8j", 0.2201, 0.4003, 0]], "relaxed_in": "r²SCAN+rVV10", "before_relaxation": {"source": "a calculated one, made by putting other elements into a structure from the Materials Project or the Crystallography Open Database and relaxing it with the learned potential PET-OMat", "space_group": "Ibam", "cell": {"a": 7.426, "b": 16.729, "c": 7.362}, "sites": [["Rb", "8j", 0.2423, 0.1702, 0], ["Na", "4a", 0, 0, 0.25], ["In", "4b", 0.5, 0, 0.25], ["Sb", "8j", 0.2188, 0.4007, 0]]}}, "notes_on_the_results": {"notes": ["The relaxed crystal is itself among the listed phases, one from OQMD.", "No moments survive from a start with parallel spins.", "The band gap is indirect, from the zone-boundary point k = (0, 1, 0) to a point near k = (0, 1, 0.17). At their nearest, the two edges' k-points lie 0.15 Å⁻¹ apart. The least direct gap lies at the zone-boundary point k = (0, 1, 0). Here k is in the reciprocal axes of the conventional cell."], "on_the_method": {"known_error": "On compounds with a large volume per atom in our tests, it missed measured formation enthalpies by 0.06 eV per atom and volumes by 1.7% on average. Its competing phases and elements may have used any of our builds. Put on one zero, their energies agreed within 0.13 meV per atom in nine of ten, but about one magnetic run in fifty ended in another state."}}, "run_times": {"relaxation_and_ground_state": ["The learned potential PET-MAD, first guess at the structure, which DFT may not use (12 atoms): 9 s on 4 vCPUs (AMD EPYC).", "r²SCAN+rVV10 single point, 2 runs (12 atoms): 5 s (16 k-points) and 25 s (24 k-points, spin-polarised) on 4 vCPUs.", "r²SCAN+rVV10 relaxation (12 atoms, 24 k-points, 6 steps): 13 s on 4 vCPUs (AMD EPYC).", "r²SCAN+rVV10 relaxation (12 atoms, 96 k-points, 2 steps): 7 s on 16 vCPUs (Intel Xeon).", "r²SCAN+rVV10 single point with band energies, 2 runs (12 atoms, 32 k-points): 8 s (bands at 30 k-points) and 12 s (bands at 26 k-points) on 16 vCPUs.", "r²SCAN+rVV10+SOC single point with band energies, 2 runs (12 atoms, 16 k-points): 11 s (with a search for the band edges over many further k-points) and 12 s (bands at 11 k-points) on 16 vCPUs.", "Together these used 17 vCPU-minutes."]}}